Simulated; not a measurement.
{"material": "amorphous Al₀.₆Si₀.₄O₁.₇ on monolayer MoTe₂", "family": "amorphous insulators on monolayer channels", "design": {"channel": "MoTe2", "host": "Al", "guest": "Si", "share": 0.4, "nitrogen": 0}, "what": "one periodic stack of amorphous Al₀.₆Si₀.₄O₁.₇ and monolayer MoTe₂, with two interfaces", "formula": "Al36Mo12H8O106Si24Te24", "method": "A stack is periodic, with one perfect trigonal prismatic sheet of 12 formula units between the two faces of a film of the insulator. The film was melted and quenched alone by the learned potential PET-MAD, with every mass set to 25 u, and four hydrogens on each face, which extra anions balance (two H₂O in an oxide). Restraints kept it within 21 Å, the anions apart, and each hydrogen on an anion near its face. That potential, with D3's dispersion, laid the sheet on the film and set the stack's height. Then r²SCAN+rVV10 relaxed its atoms for up to about eight steps at Γ, and r²SCAN at one other k-point lined up the sheet and the film's middle by the potentials at their atoms. The insulator's edges are medians over 6 cells of the glass alone, which PET-MAD quenched and r²SCAN relaxed. They are from PBE0 with 1/ε∞ of exact exchange, in one snapshot of PET-MAD's zero-point and 300 K vibrations. The sheet is cut from the 2H crystal, as r²SCAN+rVV10 relaxes that. Its edges are the free sheet's in HSE06, each moved as spin–orbit coupling moves r²SCAN's. The code is our DFT code, but for the crystal, the spin–orbit shifts and the glass's ε∞, which are VASP's.", "check_against_measurements": {"summary": "This method failed its check, against 20 barriers for holes by photoemission on MoS₂ and WS₂ of one or more layers. A change of insulator was 1.31 eV off (root mean square), where 0.5 was allowed and predicting no change gives 1.28. The values were 1.0 eV off, and the worst, one each of TiO₂ and ZnO, 2.5 eV. Three changes of channel on silica were 0.95 eV off, against 0.57. Six conduction edges by internal photoemission were from 0.4 eV too low to 1.4 eV too high. These figures are from before hydrogen was tethered to the anions in the melt. The channel's gap, which the barrier for electrons subtracts, is unchecked, as are the density, the permittivity and the bonds.", "properties": {}}, "caveats": ["The barriers rest on the dipoles of the film's faces, which the potential and the assumed amount of hydrogen set, and the standard errors leave that out. The potential feels no long-range field, and nothing keeps a film unpolarised. So a stack's barriers are for the film's middle, between faces whose own can differ by 2 eV. An insulator that is grown on a sheet may meet it quite differently, and its screening of the sheet's gap isn't included.", "A stack has a gap if r²SCAN gives it over 0.3 eV at its one k-point. The others are averaged in, and the mean is unsound if they are the majority.", "By our own rule, a cell is partly crystallised if its cations' strongest Bragg peak is over half a perfect crystal's. Glassy ones have 0.15 to 0.4 of it, and some lie between.", "The hybrid's gaps of these glasses can miss those of real films by about 2 eV either way. Silica's is 9.9 eV against a measured 8.9 (Afanas'ev and Stesmans, 2000).", "The quick quench leaves defects in some films, such as molecules of water, or silicon with under four anions."], "this_stack": {"electron_barrier_ev": 1.252, "hole_barrier_ev": 5.516, "r2scan_gap_at_one_k_point_ev": 1.512}, "mean_of_all_stacks": {"electron_barrier_ev": 1.752, "hole_barrier_ev": 5.015, "percent_with_a_gap": 100.0}, "partly_crystallised": false, "strongest_bragg_peak_of_the_cations": 0.183, "closest_pair_across_without_hydrogen": {"atoms": "Te–O", "angstrom": 2.92}, "hydrogens_on_no_anion": 0, "oxygens_with_two_or_more_hydrogens": 0, "silicons_with_under_four_anions": 0, "quench_ps": 14.1, "structure_from_learned_potential": {"lattice_angstrom": [[12.271, 0.0, 0.0], [-6.135, 10.627, 0.0], [0.0, 0.0, 27.002]], "sites_fractional": [["Mo", 0.1538, 0.6733, 0.062], ["Te", 0.8181, 0.3398, 0.995], ["Te", 0.8179, 0.3365, 0.1287], ["Mo", 0.3174, 0.0051, 0.0606], ["Te", 0.982, 0.6697, 0.9984], ["Te", 0.9864, 0.673, 0.1287], ["Mo", 0.1524, 0.1724, 0.0599], ["Te", 0.8199, 0.8391, 0.9953], ["Te", 0.8181, 0.8396, 0.1283], ["Mo", 0.3195, 0.5095, 0.0586], ["Te", 0.9845, 0.1727, 0.9943], ["Te", 0.9873, 0.173, 0.1271], ["Mo", 0.4858, 0.8398, 0.0607], ["Te", 0.1501, 0.507, 0.9937], ["Te", 0.1541, 0.506, 0.1272], ["Mo", 0.4859, 0.3404, 0.06], ["Te", 0.1507, 0.0036, 0.9942], ["Te", 0.1545, 0.009, 0.128], ["Mo", 0.6521, 0.6719, 0.0612], ["Te", 0.3192, 0.3398, 0.9929], ["Te", 0.3187, 0.3442, 0.124], ["Mo", 0.8187, 0.0062, 0.0612], ["Te", 0.4889, 0.6753, 0.9932], ["Te", 0.4841, 0.6721, 0.1267], ["Mo", 0.6521, 0.1724, 0.061], ["Te", 0.3181, 0.8382, 0.9944], ["Te", 0.3202, 0.8412, 0.1281], ["Mo", 0.816, 0.503, 0.0631], ["Te", 0.4853, 0.1719, 0.9941], ["Te", 0.4836, 0.1724, 0.1263], ["Mo", 0.9865, 0.8413, 0.0625], ["Te", 0.6546, 0.5064, 0.9945], ["Te", 0.6488, 0.5042, 0.1284], ["Mo", 0.9852, 0.3397, 0.0612], ["Te", 0.6525, 0.0061, 0.9943], ["Te", 0.6516, 0.0057, 0.1275], ["O", 0.6058, 0.9402, 0.8244], ["O", 0.1749, 0.5871, 0.7384], ["O", 0.5269, 0.6936, 0.842], ["O", 0.2446, 0.8399, 0.7218], ["O", 0.382, 0.4292, 0.6255], ["Al", 0.2803, 0.2328, 0.3645], ["O", 0.4247, 0.6766, 0.2581], ["O", 0.6935, 0.2635, 0.593], ["Si", 0.5982, 0.1884, 0.3816], ["O", 0.3292, 0.2353, 0.302], ["O", 0.748, 0.8376, 0.5798], ["O", 0.9681, 0.6405, 0.7178], ["Si", 0.3483, 0.0799, 0.4384], ["O", 0.3202, 0.4245, 0.2572], ["Al", 0.3927, 0.5969, 0.6061], ["O", 0.3814, 0.0878, 0.7541], ["O", 0.7338, 0.8349, 0.7925], ["Al", 0.3041, 0.4652, 0.4271], ["O", 0.7102, 0.4097, 0.865], ["O", 0.3936, 0.2095, 0.4683], ["O", 0.8259, 0.1148, 0.7905], ["O", 0.8861, 0.7633, 0.4729], ["Si", 0.4624, 0.764, 0.4523], ["Al", 0.708, 0.9151, 0.5335], ["Al", 0.8865, 0.8697, 0.7913], ["O", 0.0601, 0.57, 0.3648], ["O", 0.0153, 0.0197, 0.4405], ["Al", 0.1381, 0.5339, 0.5461], ["O", 0.9598, 0.2251, 0.4409], ["O", 0.6129, 0.0809, 0.7502], ["O", 0.0679, 0.2778, 0.7954], ["O", 0.5417, 0.1742, 0.3263], ["O", 0.6121, 0.7798, 0.6688], ["O", 0.9885, 0.036, 0.8091], ["Si", 0.3596, 0.0414, 0.5888], ["Al", 0.5801, 0.4323, 0.7475], ["O", 0.9411, 0.801, 0.8347], ["Al", 0.0706, 0.998, 0.3816], ["O", 0.2164, 0.1889, 0.6827], ["Al", 0.2996, 0.1698, 0.7358], ["Al", 0.9331, 0.8396, 0.6034], ["O", 0.838, 0.4124, 0.7828], ["O", 0.1171, 0.4308, 0.6607], ["O", 0.0205, 0.8372, 0.3876], ["O", 0.1875, 0.9785, 0.8314], ["Al", 0.2353, 0.944, 0.7672], ["O", 0.2627, 0.5086, 0.5664], ["O", 0.063, 0.6995, 0.4499], ["Si", 0.6774, 0.7431, 0.6252], ["Al", 0.9374, 0.9152, 0.4901], ["O", 0.7075, 0.7448, 0.2833], ["Al", 0.3936, 0.1709, 0.2524], ["Al", 0.1181, 0.6912, 0.7422], ["O", 0.6787, 0.3274, 0.4023], ["Al", 0.8497, 0.4756, 0.7245], ["O", 0.7965, 0.9822, 0.3911], ["O", 0.8262, 0.2218, 0.5149], ["Si", 0.7154, 0.3341, 0.8171], ["O", 0.1143, 0.1589, 0.3587], ["O", 0.3228, 0.0107, 0.2516], ["Al", 0.006, 0.1132, 0.3081], ["O", 0.4324, 0.3326, 0.7176], ["Si", 0.5966, 0.8103, 0.8037], ["Si", 0.4827, 0.5454, 0.8326], ["Al", 0.2169, 0.7869, 0.4802], ["O", 0.2699, 0.9443, 0.4647], ["Al", 0.087, 0.6827, 0.5964], ["O", 0.1085, 0.1971, 0.26], ["O", 0.3392, 0.9877, 0.6461], ["O", 0.0276, 0.5108, 0.5947], ["O", 0.91, 0.2584, 0.6114], ["O", 0.489, 0.4168, 0.5392], ["O", 0.1561, 0.0095, 0.7369], ["O", 0.4444, 0.6245, 0.4327], ["O", 0.4565, 0.1901, 0.5958], ["O", 0.971, 0.3387, 0.346], ["O", 0.7961, 0.7313, 0.6462], ["Si", 0.6199, 0.1921, 0.2742], ["Si", 0.5127, 0.4551, 0.5948], ["Al", 0.1202, 0.0685, 0.5801], ["Si", 0.1053, 0.4704, 0.3556], ["O", 0.6798, 0.7286, 0.3793], ["O", 0.4084, 0.9605, 0.5577], ["O", 0.3626, 0.6184, 0.6746], ["O", 0.5245, 0.4908, 0.8807], ["O", 0.3243, 0.7364, 0.4674], ["Al", 0.7711, 0.1863, 0.5747], ["O", 0.7073, 0.1388, 0.3697], ["Al", 0.4426, 0.3679, 0.4783], ["Si", 0.311, 0.8553, 0.6677], ["O", 0.3156, 0.2249, 0.213], ["O", 0.6392, 0.8901, 0.3193], ["Si", 0.976, 0.3928, 0.6373], ["O", 0.4568, 0.591, 0.3324], ["O", 0.5571, 0.25, 0.2393], ["Si", 0.3431, 0.5461, 0.289], ["O", 0.2541, 0.221, 0.7906], ["O", 0.9851, 0.734, 0.6043], ["O", 0.5928, 0.0564, 0.2529], ["O", 0.9324, 0.4267, 0.459], ["O", 0.5864, 0.2404, 0.6812], ["O", 0.869, 0.1244, 0.3042], ["O", 0.5979, 0.3081, 0.7775], ["Si", 0.4859, 0.7627, 0.6954], ["O", 0.1096, 0.784, 0.8943], ["O", 0.7335, 0.5291, 0.719], ["O", 0.6909, 0.196, 0.8344], ["Al", 0.4973, 0.8888, 0.5597], ["Si", 0.5903, 0.2746, 0.6239], ["O", 0.4444, 0.862, 0.6789], ["Al", 0.0623, 0.0417, 0.6963], ["O", 0.9443, 0.9532, 0.3279], ["O", 0.0795, 0.3886, 0.5133], ["O", 0.5048, 0.7632, 0.7536], ["O", 0.7695, 0.2757, 0.2892], ["Al", 0.8532, 0.6921, 0.7036], ["Al", 0.6521, 0.967, 0.3755], ["O", 0.4497, 0.752, 0.5917], ["O", 0.0286, 0.9838, 0.636], ["O", 0.8551, 0.5855, 0.4102], ["O", 0.5631, 0.6112, 0.6009], ["Al", 0.1481, 0.1013, 0.8323], ["Al", 0.5419, 0.1666, 0.7372], ["Si", 0.9629, 0.1404, 0.7765], ["O", 0.5529, 0.8308, 0.504], ["O", 0.3321, 0.4693, 0.8273], ["O", 0.5556, 0.53, 0.7857], ["Si", 0.9422, 0.3111, 0.4809], ["O", 0.1343, 0.779, 0.7969], ["Al", 0.2292, 0.3529, 0.7893], ["O", 0.206, 0.5113, 0.3102], ["Al", 0.5463, 0.5786, 0.3871], ["Al", 0.3209, 0.3479, 0.681], ["Si", 0.2585, 0.2725, 0.2559], ["O", 0.1628, 0.1606, 0.8907], ["O", 0.9921, 0.9366, 0.5491], ["O", 0.3031, 0.3895, 0.4829], ["O", 0.1584, 0.6877, 0.5368], ["O", 0.2105, 0.7324, 0.6386], ["O", 0.8916, 0.4109, 0.6775], ["Al", 0.78, 0.8597, 0.3439], ["Al", 0.9005, 0.0678, 0.4378], ["O", 0.914, 0.8368, 0.7313], ["O", 0.5716, 0.4834, 0.4397], ["O", 0.1522, 0.2159, 0.5639], ["Si", 0.2188, 0.5161, 0.7017], ["O", 0.6648, 0.0113, 0.5679], ["Al", 0.5583, 0.7354, 0.2972], ["Al", 0.2023, 0.3539, 0.5345], ["O", 0.2568, 0.0873, 0.393], ["O", 0.4807, 0.0929, 0.4152], ["Al", 0.6884, 0.4722, 0.4046], ["O", 0.5262, 0.8717, 0.4113], ["O", 0.6025, 0.4169, 0.6234], ["O", 0.2315, 0.0253, 0.5689], ["O", 0.3585, 0.3837, 0.3901], ["O", 0.2631, 0.42, 0.7257], ["O", 0.8274, 0.9715, 0.4914], ["O", 0.1716, 0.4586, 0.405], ["Si", 0.0802, 0.8278, 0.8425], ["O", 0.9744, 0.104, 0.7207], ["Si", 0.6835, 0.0814, 0.8], ["Si", 0.8398, 0.2265, 0.3265], ["O", 0.6234, 0.5004, 0.3503], ["Si", 0.9546, 0.7349, 0.4292], ["Al", 0.981, 0.5477, 0.4192], ["H", 0.3731, 0.9714, 0.2553], ["H", 0.7459, 0.7719, 0.2511], ["H", 0.627, 0.01, 0.2695], ["H", 0.673, 0.5538, 0.3234], ["H", 0.6471, 0.4351, 0.8686], ["H", 0.455, 0.4361, 0.9018], ["H", 0.038, 0.7224, 0.9132], ["H", 0.1098, 0.1935, 0.9006]]}, "structure_after_r2scan": {"lattice_angstrom": [[12.271, 0.0, 0.0], [-6.135, 10.627, 0.0], [0.0, 0.0, 27.002]], "sites_fractional": [["Mo", 0.1407, 0.6881, 0.0605], ["Te", 0.8023, 0.3554, 0.9929], ["Te", 0.8023, 0.3518, 0.1282], ["Mo", 0.2971, 0.0162, 0.0597], ["Te", 0.9653, 0.6858, 0.9987], ["Te", 0.9692, 0.688, 0.1261], ["Mo", 0.1395, 0.1875, 0.0589], ["Te", 0.8023, 0.8541, 0.993], ["Te", 0.801, 0.855, 0.1279], ["Mo", 0.2987, 0.5218, 0.058], ["Te", 0.9683, 0.1882, 0.9945], ["Te", 0.97, 0.1883, 0.1246], ["Mo", 0.4709, 0.8594, 0.0597], ["Te", 0.1342, 0.5232, 0.9915], ["Te", 0.1372, 0.5217, 0.1273], ["Mo", 0.4694, 0.3593, 0.0599], ["Te", 0.1339, 0.0183, 0.9925], ["Te", 0.1364, 0.0231, 0.1276], ["Mo", 0.6396, 0.6871, 0.0604], ["Te", 0.3039, 0.3569, 0.9921], ["Te", 0.3009, 0.3594, 0.1245], ["Mo", 0.798, 0.0174, 0.0598], ["Te", 0.4722, 0.6904, 0.9937], ["Te", 0.4685, 0.6881, 0.1247], ["Mo", 0.6406, 0.1871, 0.0596], ["Te", 0.3035, 0.8543, 0.9928], ["Te", 0.304, 0.8555, 0.1275], ["Mo", 0.7956, 0.5143, 0.0619], ["Te", 0.4689, 0.1877, 0.9945], ["Te", 0.4688, 0.1866, 0.1234], ["Mo", 0.9684, 0.8598, 0.0611], ["Te", 0.6377, 0.5214, 0.9935], ["Te", 0.6328, 0.5196, 0.1288], ["Mo", 0.9699, 0.3597, 0.0598], ["Te", 0.6365, 0.0216, 0.9919], ["Te", 0.6362, 0.0212, 0.1274], ["O", 0.6029, 0.9331, 0.8251], ["O", 0.1782, 0.5841, 0.7383], ["O", 0.5269, 0.6863, 0.843], ["O", 0.2426, 0.8346, 0.7214], ["O", 0.3871, 0.4265, 0.6258], ["Al", 0.2872, 0.2315, 0.3631], ["O", 0.4275, 0.6756, 0.2585], ["O", 0.6971, 0.2586, 0.5932], ["Si", 0.6073, 0.1903, 0.384], ["O", 0.3343, 0.2343, 0.3008], ["O", 0.7546, 0.834, 0.5808], ["O", 0.968, 0.6321, 0.7176], ["Si", 0.355, 0.0791, 0.4387], ["O", 0.3248, 0.4239, 0.2588], ["Al", 0.3977, 0.5944, 0.606], ["O", 0.3793, 0.0822, 0.7537], ["O", 0.7335, 0.831, 0.7938], ["Al", 0.3106, 0.464, 0.427], ["O", 0.7157, 0.4134, 0.8614], ["O", 0.3992, 0.2078, 0.4694], ["O", 0.8217, 0.1062, 0.789], ["O", 0.8957, 0.7627, 0.4736], ["Si", 0.4693, 0.7623, 0.4523], ["Al", 0.7142, 0.9114, 0.534], ["Al", 0.8852, 0.8632, 0.7934], ["O", 0.0619, 0.565, 0.3652], ["O", 0.0212, 0.0181, 0.4403], ["Al", 0.1434, 0.5308, 0.5457], ["O", 0.965, 0.2222, 0.4414], ["O", 0.6084, 0.0728, 0.7509], ["O", 0.0632, 0.274, 0.7913], ["O", 0.5527, 0.1847, 0.3295], ["O", 0.6142, 0.7747, 0.6695], ["O", 0.9875, 0.0319, 0.8078], ["Si", 0.3639, 0.0371, 0.5894], ["Al", 0.5799, 0.4259, 0.7485], ["O", 0.9411, 0.7994, 0.838], ["Al", 0.0762, 0.9966, 0.3809], ["O", 0.218, 0.1863, 0.6816], ["Al", 0.2991, 0.1648, 0.7353], ["Al", 0.9351, 0.8359, 0.603], ["O", 0.8371, 0.4007, 0.7813], ["O", 0.1207, 0.4287, 0.6602], ["O", 0.029, 0.8367, 0.3877], ["O", 0.1847, 0.9742, 0.8308], ["Al", 0.2318, 0.9388, 0.7671], ["O", 0.2685, 0.5062, 0.5661], ["O", 0.0704, 0.6981, 0.4495], ["Si", 0.6819, 0.7395, 0.6263], ["Al", 0.9449, 0.9145, 0.4899], ["O", 0.7145, 0.7454, 0.2838], ["Al", 0.3994, 0.1733, 0.2492], ["Al", 0.1181, 0.6858, 0.7428], ["O", 0.6888, 0.3278, 0.4064], ["Al", 0.8495, 0.4669, 0.7238], ["O", 0.8002, 0.979, 0.392], ["O", 0.83, 0.2188, 0.515], ["Si", 0.7154, 0.3275, 0.8166], ["O", 0.1208, 0.1566, 0.3583], ["O", 0.3262, 0.014, 0.2554], ["Al", 0.0105, 0.111, 0.3079], ["O", 0.4339, 0.3266, 0.7172], ["Si", 0.5958, 0.8035, 0.8052], ["Si", 0.4785, 0.5378, 0.8317], ["Al", 0.2233, 0.785, 0.48], ["O", 0.2764, 0.9429, 0.4651], ["Al", 0.0896, 0.6792, 0.5953], ["O", 0.1129, 0.1964, 0.2604], ["O", 0.3447, 0.9843, 0.6468], ["O", 0.0315, 0.5072, 0.5938], ["O", 0.9153, 0.255, 0.6108], ["O", 0.4952, 0.4163, 0.5395], ["O", 0.1553, 0.0054, 0.7354], ["O", 0.4511, 0.6233, 0.4327], ["O", 0.4597, 0.1862, 0.596], ["O", 0.9793, 0.3345, 0.347], ["O", 0.7993, 0.7261, 0.6475], ["Si", 0.6256, 0.1952, 0.2769], ["Si", 0.5179, 0.4521, 0.5953], ["Al", 0.1251, 0.065, 0.5808], ["Si", 0.1113, 0.4681, 0.3571], ["O", 0.6928, 0.7251, 0.3816], ["O", 0.4143, 0.9577, 0.5583], ["O", 0.3654, 0.6141, 0.6745], ["O", 0.5129, 0.4715, 0.8775], ["O", 0.3312, 0.7348, 0.4679], ["Al", 0.7754, 0.182, 0.5748], ["O", 0.7144, 0.1387, 0.3711], ["Al", 0.4487, 0.3663, 0.4786], ["Si", 0.3121, 0.8503, 0.6681], ["O", 0.3214, 0.2294, 0.2114], ["O", 0.6449, 0.8857, 0.3207], ["Si", 0.9799, 0.3896, 0.6365], ["O", 0.4681, 0.5933, 0.3321], ["O", 0.5638, 0.2515, 0.2409], ["Si", 0.3499, 0.546, 0.2898], ["O", 0.2512, 0.2159, 0.789], ["O", 0.9871, 0.7302, 0.6023], ["O", 0.5949, 0.0565, 0.2583], ["O", 0.9407, 0.4262, 0.4605], ["O", 0.5892, 0.234, 0.6811], ["O", 0.8725, 0.1217, 0.3045], ["O", 0.5965, 0.3007, 0.7774], ["Si", 0.4878, 0.7574, 0.6963], ["O", 0.1124, 0.7719, 0.8927], ["O", 0.7329, 0.5206, 0.7195], ["O", 0.6893, 0.1894, 0.8346], ["Al", 0.5033, 0.8859, 0.5597], ["Si", 0.5938, 0.2698, 0.6241], ["O", 0.4445, 0.8554, 0.68], ["Al", 0.065, 0.0422, 0.6953], ["O", 0.9486, 0.9516, 0.329], ["O", 0.0841, 0.3833, 0.5144], ["O", 0.5051, 0.7559, 0.7545], ["O", 0.7766, 0.2776, 0.2911], ["Al", 0.8526, 0.6836, 0.7053], ["Al", 0.6574, 0.966, 0.3755], ["O", 0.4569, 0.7496, 0.5918], ["O", 0.031, 0.9792, 0.636], ["O", 0.8615, 0.5847, 0.411], ["O", 0.5687, 0.6081, 0.6016], ["Al", 0.1465, 0.098, 0.8318], ["Al", 0.5399, 0.1601, 0.7372], ["Si", 0.9594, 0.1341, 0.775], ["O", 0.5596, 0.8276, 0.5042], ["O", 0.3287, 0.4693, 0.8245], ["O", 0.553, 0.5251, 0.7844], ["Si", 0.9478, 0.3081, 0.4815], ["O", 0.1304, 0.775, 0.7962], ["Al", 0.2245, 0.3464, 0.7898], ["O", 0.2151, 0.512, 0.3132], ["Al", 0.5547, 0.5783, 0.3865], ["Al", 0.3238, 0.3449, 0.6811], ["Si", 0.2629, 0.2723, 0.2552], ["O", 0.1672, 0.1811, 0.8847], ["O", 0.9974, 0.9357, 0.5492], ["O", 0.3097, 0.3881, 0.4829], ["O", 0.1631, 0.684, 0.5362], ["O", 0.2131, 0.7293, 0.6376], ["O", 0.8936, 0.406, 0.6761], ["Al", 0.7844, 0.8552, 0.3444], ["Al", 0.9054, 0.0648, 0.4379], ["O", 0.9108, 0.8245, 0.7344], ["O", 0.5769, 0.4817, 0.4402], ["O", 0.1612, 0.2139, 0.5644], ["Si", 0.2215, 0.5122, 0.7018], ["O", 0.6706, 0.0075, 0.5684], ["Al", 0.5644, 0.736, 0.2945], ["Al", 0.2088, 0.3513, 0.5345], ["O", 0.2649, 0.0874, 0.3931], ["O", 0.4888, 0.0926, 0.417], ["Al", 0.695, 0.4713, 0.4058], ["O", 0.5326, 0.8717, 0.4121], ["O", 0.6074, 0.4126, 0.6234], ["O", 0.2349, 0.0195, 0.5698], ["O", 0.3631, 0.3828, 0.3892], ["O", 0.2639, 0.4149, 0.7252], ["O", 0.834, 0.9692, 0.492], ["O", 0.1767, 0.4592, 0.4076], ["Si", 0.0795, 0.8224, 0.8438], ["O", 0.971, 0.0974, 0.719], ["Si", 0.6803, 0.0738, 0.8005], ["Si", 0.8462, 0.2256, 0.327], ["O", 0.6282, 0.4944, 0.3512], ["Si", 0.9621, 0.7342, 0.4291], ["Al", 0.9858, 0.5453, 0.42], ["H", 0.3709, 0.9688, 0.2525], ["H", 0.7574, 0.7669, 0.2524], ["H", 0.6437, 0.0186, 0.2689], ["H", 0.674, 0.539, 0.3221], ["H", 0.6434, 0.4222, 0.87], ["H", 0.447, 0.4288, 0.9018], ["H", 0.0483, 0.7328, 0.9183], ["H", 0.0989, 0.1729, 0.9047]]}, "definitions": "The barrier for holes is the channel's valence edge less the insulator's, and that for electrons is the insulator's conduction edge less the channel's. By our own rule, the glass's valence edge passes over one filled level for every 20 anions, which in oxides usually puts it 0.2 to 0.7 eV under the highest, and with nitrogen can put it further. Its conduction edge passes over up to as many empty levels that are spread over fewer than ten atoms.", "run_times": ["r²SCAN and HSE06 on the channel in our DFT code, 2 runs (3 to 12 atoms): 17 to 235 s each on 16 vCPUs (AMD EPYC, Intel Xeon).", "melt, quench and vibrations of the glass with PET-MAD, 6 runs (116 atoms): 2,317 to 2,415 s each on 4 vCPUs (AMD EPYC).", "r²SCAN relaxation of the glass in our DFT code, 6 runs (116 atoms): 118 to 211 s each on 16 vCPUs (AMD EPYC, Intel Xeon).", "levels of the glass in our DFT code, once with HSE06 and twice with dielectric-dependent PBE0, 6 runs (116 atoms): 167 to 314 s each on 16 vCPUs (AMD EPYC, Intel Xeon).", "melt and quench of the film with PET-MAD, 16 runs (174 atoms): 2,805 to 3,688 s each on 4 vCPUs (AMD EPYC).", "relaxation of the sheet on the film with PET-MAD and D3, 16 runs (210 atoms): 420 to 1,103 s each on 4 vCPUs (AMD EPYC, Intel Xeon).", "r²SCAN+rVV10 relaxation of the stack in our DFT code, 16 runs (210 atoms): 87 to 347 s each on 16 vCPUs (AMD EPYC, Intel Xeon)."]}